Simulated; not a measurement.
{"property": "XPS core-level shifts at a defect", "host": "4H-SiC", "formula": "SiC", "space_group": "P6_3mc", "defect": "Sc on a site of Si next to an interstitial O", "symbol": "Sc_Si–O_i(-3)", "charge": -3, "series": ["Core-level shifts of O in 4H-SiC", "Core-level shifts of Sc in 4H-SiC", "Core-level shifts of the host's atoms around a guest on a site of Si next to an interstitial O in 4H-SiC"], "method": "Every value is calculated by DFT, and not measured, in the plane-wave PAW program VASP 6.6.1. The cell has 160 sites, on a lattice from r²SCAN in our DFT code, with one mean-value k-point, a cutoff of 410 eV and the PAW files C, O, Sc_sv and Si_GW. The start is the lowest state of this charge in an earlier search of many sites, shapes and spins, in r²SCAN and HSE06. Its relaxation is in the meta-GGA r²SCAN, as a closed shell. That state's bonds, charges and core levels are used to choose at most three atoms, within 5.5 Å of the defect. On that structure, r²SCAN, the screened hybrid HSE06 and the GGA PBEsol give each one's binding energy as the difference of two total energies (ΔSCF), without and with a whole core hole. Its electron leaves the cell, the valence electrons relax, and the atoms and the other core electrons are held. The hole has no spin, and there is no spin–orbit coupling. Such an energy holds a constant of the PAW file, so only its shift is given, from a reference in the same supercell. Our own code aligns each cell with the perfect one by its far atoms' core levels, and takes out the potential of a charged defect's images, as Kumagai and Oba's point charges (Phys. Rev. B 89, 195205) in the crystal's calculated static permittivity. Bader charges are from critic2, with the smooth valence density summed in the whole density's basins, so they can differ from all-electron ones. The warm-ups start from neutral atoms' density, which in a charged cell draws a harmless warning from VASP's mixer (BRMIX).", "definitions": "A positive shift is to a higher binding energy. It's that between two peaks of one sample, with one Fermi level, in the limit of few defects. A defect that moves the Fermi level also moves all the peaks together, which isn't counted. A charged defect's own potential is counted, with no screening by free carriers or by a nearby defect of the other sign. The initial-state part is from the Kohn–Sham core level in the ground state, and the screening part is the rest, which is negative where the electrons screen the hole better than at the reference. The final state is the one that an SCF with a closed shell reached, and there are no satellites, widths or intensities. Few atoms lie beside a dilute defect, so a shift doesn't show that its peak could be seen. A small v is a vacancy.", "lab_check": "This method missed its lab check, whose mark was a mean miss of 25%. On 36 shifts of a host's atom with one or two known bonds changed, r²SCAN's mean miss was 0.63 eV, or 56% of the measured shifts' mean size (59% in HSE06 and 52% in PBEsol). Of the 34 that were measured at 0.3 eV or more, it gave 33 the right sign and 1 almost no shift, but it gave the smaller shift of Si–H in silicon the wrong sign. All are lines of O, C, Si, Ge or As, so no metal's line was checked, and none was measured at a lone defect in a bulk crystal. They are of the same bond at a surface, at an interface or in a film, where its strain, screening and charge differ. Our shift was too large in 13 of the 14 where our defect was charged (mostly O–H), and too small in 15 of the 22 where it was neutral. On 6 shifts between two forms of a guest, mostly in heavily doped or implanted samples, r²SCAN's mean miss was 2.55 eV (89%), with every sign right. Most of that miss is from two shifts in SiO₂ between forms of opposite charge, which it made about 2.5 times too large.", "known_error": "In our tests in r²SCAN, a cell about twice as large moved 35 shifts at 16 charged defects by a mean 0.02 eV (1.5% of their mean size) and at most 0.08, and 12 shifts at 6 neutral ones by a mean 0.04 eV (6%) and at most 0.15, at a deep defect in silicon. A cutoff of 600 eV with harder PAW files for the light elements moved 20 shifts by a mean 0.01 eV (0.7%). Like atoms' core levels in the perfect cells differ by up to 0.04 eV, and mostly by under 0.01, so a shift of under 0.1 eV means little. Searching 61 defects again, with three times the random moves, found a lower state at 7 of their 183 stable charges (4%).", "lines": [{"line": "O 1s", "atom": "O1", "which": "the defect's own O", "neighbours_in_r²SCAN": "3 Si at 1.76 to 1.78 Å, 1 Sc at 1.98 Å and 2 C at 2.29 Å", "Bader_charge_in_r²SCAN_e": -1.65, "against": "the line of O_C(+2) in the same crystal", "shift_eV": {"r²SCAN": -5.23, "HSE06": -5.28, "PBEsol": -4.9}, "agreement_between_methods": "The three methods agree on the sign. They span 0.38 eV, or 7% of their mean size.", "parts_in_r²SCAN_eV": {"initial_state": -6.01, "screening": 0.78}, "alignment_and_images_included_in_r²SCAN_eV": -1.62, "reference_sites_in_r²SCAN": [{"neighbours": "4 Si at 2.00 to 2.02 Å", "Bader_charge_e": -1.66}]}, {"line": "Sc 2p", "atom": "Sc2", "which": "the defect's own Sc", "neighbours_in_r²SCAN": "1 O at 1.98 Å and 4 C at 2.15 to 2.23 Å", "Bader_charge_in_r²SCAN_e": 1.75, "against": "the line of Sc_Si(-1) in the same crystal", "shift_eV": {"r²SCAN": -0.9, "HSE06": -0.89, "PBEsol": -0.87}, "agreement_between_methods": "The three methods agree on the sign. They span 0.03 eV, or 3% of their mean size.", "parts_in_r²SCAN_eV": {"initial_state": -0.89, "screening": -0.01}, "alignment_and_images_included_in_r²SCAN_eV": -0.62, "reference_sites_in_r²SCAN": [{"neighbours": "4 C at 2.11 to 2.14 Å", "Bader_charge_e": 1.7}]}, {"line": "C 1s", "atom": "C8", "which": "the C whose bonds the defect changes most, or one of several such, which is on or near a site of its own, 2.2 Å from the nearest part of the defect", "neighbours_in_r²SCAN": "3 Si at 1.79 to 1.86 Å and 1 Sc at 2.17 Å", "Bader_charge_in_r²SCAN_e": -2.64, "against": "the line of C on the same kind of site in the perfect crystal", "shift_eV": {"r²SCAN": -2.58, "HSE06": -2.61, "PBEsol": -2.45}, "shift_from_the_mean_line_of_all_its_sites_eV": {"r²SCAN": -2.6, "HSE06": -2.63, "PBEsol": -2.47}, "agreement_between_methods": "The three methods agree on the sign. They span 0.16 eV, or 6% of their mean size.", "parts_in_r²SCAN_eV": {"initial_state": -2.5, "screening": -0.08}, "alignment_and_images_included_in_r²SCAN_eV": -0.93, "reference_sites_in_r²SCAN": [{"is_this_atom's": true, "share": 0.5, "neighbours": "4 Si at 1.88 to 1.90 Å", "Bader_charge_e": -2.73, "shift_from_the_mean_eV": -0.03}, {"share": 0.5, "neighbours": "4 Si at 1.89 Å", "Bader_charge_e": -2.73, "shift_from_the_mean_eV": 0.03}]}], "structure_in_r²SCAN": {"shape": "One O lies between the sites, with 3 Si at 1.76 to 1.78 Å, 1 Sc at 1.98 Å and 2 C at 2.29 Å. One Sc lies on a 4-fold site of Si, with 1 O at 1.98 Å and 4 C at 2.15 to 2.23 Å. Those two atoms are 1.98 Å apart. The site of Si that holds Sc is of kind 1 of 2, which has 4 C at 1.88 to 1.89 Å in the perfect crystal.", "largest_force_eV_per_Å": 0.02, "triplet_above_the_closed_shell_at_this_structure_and_k_point_eV": 2.46, "nearest_and_most_shifted_atoms": {"columns": "atom, x, y and z (Å from the defect's middle), Bader charge (e), and initial-state shift (eV; C 1s, O 1s, Sc 2p and Si 2p) from its own site in the perfect crystal, or for one of the defect's own atoms from its reference", "rows": ["O1 0.001 0.913 0.379 -1.65 -6.01", "Sc2 -0.001 -0.913 -0.379 +1.75 -0.89", "Si3 -0.003 0.848 2.135 +2.80 -1.23", "Si4 1.461 1.707 -0.250 +2.81 -1.25", "Si5 -1.464 1.700 -0.255 +2.81 -1.26", "C6 -0.002 -2.969 -1.005 -2.70 -2.08", "C7 -1.817 0.055 -1.062 -2.64 -2.49", "C8 1.818 0.067 -1.060 -2.64 -2.50", "C9 -0.001 -1.014 1.846 -2.65 -2.44", "C10 -1.656 1.799 1.689 -2.71 -1.74", "C11 1.652 1.801 1.697 -2.70 -1.72", "C12 -0.002 2.741 -1.016 -2.70 -1.75", "C13 -0.003 -0.928 -3.410 -2.73 -0.79", "Si14 -0.001 -2.750 -2.810 +2.73 -1.06", "Si15 1.594 -0.015 -2.833 +2.74 -1.27", "Si16 -1.600 -0.020 -2.836 +2.74 -1.27", "C17 -3.074 2.637 -0.904 -2.72 -1.29"]}, "references": {"O_C(+2)": "One O lies on a 4-fold site of C, with 4 Si at 2.00 to 2.02 Å. The site of C that holds O is of kind 1 of 2, which has 4 Si at 1.88 to 1.90 Å in the perfect crystal.", "Sc_Si(-1)": "One Sc lies on a 4-fold site of Si, with 4 C at 2.11 to 2.14 Å. The site of Si that holds Sc is of kind 1 of 2, which has 4 C at 1.88 to 1.89 Å in the perfect crystal."}, "primitive_cell_Å": ["3.0779 0.0000 0.0000", "-1.5390 2.6655 0.0000", "0.0000 0.0000 10.0772"], "supercell_matrix": [[0, 4, 0], [2, -1, -1], [-5, -2, 0]], "nearest_image_Å": 12.3}, "run_times": ["r²SCAN relaxation in VASP, with core levels and a triplet's single point, 3 runs (160 to 161 atoms): 329 to 726 s each on 16 vCPUs (AMD EPYC, Intel Xeon).", "r²SCAN relaxation of the perfect cell in VASP, with core levels and Bader charges (160 atoms): 369 s on 16 vCPUs (AMD EPYC).", "r²SCAN single point in VASP, and its Bader charges in critic2, 4 runs (160 to 161 atoms): 177 to 310 s each on 16 vCPUs (AMD EPYC).", "r²SCAN single points without a core hole and with each, in VASP, from a semilocal warm-up, 4 runs (160 to 161 atoms): 382 to 1,729 s each on 16 vCPUs (AMD EPYC).", "HSE06 single point without a core hole, in VASP, from a semilocal warm-up, 4 runs (160 to 161 atoms): 411 to 713 s each on 16 vCPUs (AMD EPYC).", "HSE06 single point with a core hole, in VASP, from a semilocal warm-up, 7 runs (160 to 161 atoms): 386 to 843 s each on 16 vCPUs (AMD EPYC, Intel Xeon).", "PBEsol single points without a core hole and with each, in VASP, from a semilocal warm-up, 4 runs (160 to 161 atoms): 113 to 584 s each on 16 vCPUs (AMD EPYC, Intel Xeon).", "PBEsol single point without a core hole, in VASP, from a semilocal warm-up (160 atoms): 72 s on 16 vCPUs (AMD EPYC)."]}